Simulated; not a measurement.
{"formula": "Bi2MgInO6", "space_group": "R3", "property": "band gap and magnetic moments under pressure", "method": {"name": "r²SCAN, from cells of slightly less and more volume with the shape and atoms relaxed, at 0 K", "program": "dft", "known_error": "In our tests of r²SCAN on nine mostly stiff crystals without moments, the gap's dE/d ln V was on average 1.0 eV from the measured one and its dE/dP 7 meV per GPa, though a soft crystal's error per GPa can be many times that, and those tests say nothing of a magnet's slopes."}, "notes": ["The slopes leave out spin–orbit coupling, which can change them.", "The remaining notes are on the crystal's structure and ground state.", "The gap of an oxide of Zn, Cd, In or tetravalent Sn in r²SCAN is often half the real one.", "r²SCAN can choose the wrong magnetic order, or give one to a crystal that really has none."], "caution": "Some of these results are doubtful; see the notes after them.", "values": {"gap_slope_with_pressure_meV_per_GPa": -22.4, "gap_slope_with_log_volume_eV": 2.56, "least_direct_gap_slope_with_log_volume_eV": -0.55, "log_moment_slope_with_log_volume": 0.15, "hydrostatic_bulk_modulus_GPa": 114}, "structure": {"cell": {"a": 5.666, "c": 14.565}, "sites": [["Bi", "3a", 0, 0, 0], ["Bi", "3a", 0, 0, 0.4911], ["Mg", "3a", 0, 0, 0.7106], ["In", "3a", 0, 0, 0.2133], ["O", "9b", 0.063, 0.6969, 0.2771], ["O", "9b", 0.0782, 0.3586, 0.7733]], "relaxed_in": "r²SCAN", "starting_structure": "a calculated one from the Alexandria database"}, "ground_state": {"method": "r²SCAN", "program": "dft", "energy_above_hull_meV_per_atom": 85, "band_gap_eV": 0.28, "band_gap_with_spin_orbit_eV": 0.27, "magnetic_order": "ferromagnetic", "kind_of_order_is_decided_in_this_method": false}, "notes_on_the_results": {"notes": ["With 1% less and more volume (steps of 0.01 in ln V), and the shape and atoms relaxed, in the same magnetic order, the pressure changes by +1.17 and −1.12 GPa, which is a bulk modulus of 114 GPa. Each 1% of volume changes a by 0.24% and c by 0.52%.", "The r²SCAN gap changes by −26 meV when squeezed and by +25 meV when stretched, so dE/d ln V is 2.56 eV and dE/dP is −22.4 meV per GPa.", "The least direct gap changes by +5 meV when squeezed and by −6 meV when stretched, so its dE/d ln V is −0.55 eV and its dE/dP is 4.8 meV per GPa.", "The integral of the spin density's size, which is 0.11 μB per atom, changes by −0.14% when squeezed and by +0.15% when stretched, so d ln m/d ln V is 0.15. The net moment doesn't change.", "A slope of under 1 eV in the volume is within the method's error, so even its sign is unsure.", "The remaining notes are on the crystal's structure and ground state.", "The magnetic order is undecided, since the lowest states are too close to rank with confidence.", "The gap depends on the order: in r²SCAN and on the same k-points, another state, with opposed spins and no net moment, has a gap that is 0.08 eV wider.", "By the formula's charges, its Bi has a partly filled s shell, so in the real crystal those ions may split into two valences, and have no moments. In our tests the lowest forms of BaBiO₃, SrBiO₃ and BiO₂ had two Bi sites and no moments."]}, "run_times": {"this_property": ["r²SCAN relaxation in a fixed cell, 5 runs (10 atoms, 7×7×7 k-mesh, spin-polarised): from 8 s (1 step) to 48 s (6 steps) on 16 vCPUs, summing to 2.1 min.", "r²SCAN single point with band energies, 3 runs (10 atoms, 7×7×7 k-mesh, bands at 176 k-points, spin-polarised): 19 to 32 s each on 16 vCPUs (Intel Xeon), summing to 77 s.", "Together these used 54 vCPU-minutes."]}}